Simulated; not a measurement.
{"formula": "Ba2TiSnO6", "space_group": "Fm-3m", "property": "effective masses", "method": {"name": "r²SCAN without spin–orbit coupling or phonons, as the bare bands' conductivity masses, averaged over each edge's carriers at 300 K", "program": "The DFT code and BoltzTraP2 26.3.1"}, "notes": ["The distance to the next band is the least at one k-point, among the states within 0.1 eV of the edge.", "The remaining notes are on the crystal's structure and ground state.", "In a wide-gap oxide of Ti, V, Nb, Ta, Mo or W, the gap in r²SCAN is typically 0 to 15% below the measured edge of absorption, by our tests."], "caution": "Some of these results are doubtful; see the notes after them.", "structure": {"cell": {"a": 8.124}, "sites": [["Ba", "8c", 0.25, 0.25, 0.25], ["Ti", "4a", 0, 0, 0], ["Sn", "4b", 0.5, 0.5, 0.5], ["O", "24e", 0.2441, 0, 0]], "relaxed_in": "r²SCAN", "starting_structure": "a calculated one from the Alexandria database"}, "values": {"electron_mass_mₑ": 3.5, "electron_density_of_states_mass_mₑ": 9.9, "effective_density_of_conduction_states_at_300_K_per_cm3": 7.8e+20, "conduction_bottom_at": "X", "distance_to_the_next_conduction_band_eV": 0.0, "hole_mass_mₑ": 1.9, "hole_density_of_states_mass_mₑ": 6.5, "effective_density_of_valence_states_at_300_K_per_cm3": 4.2e+20, "valence_top_at": "Γ", "distance_to_the_next_valence_band_eV": 0.0}, "ground_state": {"method": "r²SCAN", "program": "dft", "energy_above_hull_meV_per_atom": 0, "magnetic_order": "none"}, "notes_on_the_results": {"notes": ["Three bands meet at the valence top."], "on_the_method": {"known_error": "We have no test on bands as narrow as its electrons', whose masses depend strongly on the functional, and whose real carriers often hop as small polarons, while in our tests the holes' masses of nine semiconductors were 13% off HSE06's."}}, "run_times": {"this_property": ["r²SCAN single point with band energies, 3 runs (10 atoms, 4×4×4 k-mesh): from 6 s (bands at 3 k-points) to 14 s (bands at 112 k-points) on 4 vCPUs (AMD EPYC), summing to 27 s.", "r²SCAN single point with band energies, 3 runs (10 atoms, 4×4×4 k-mesh): from 5 s (bands at 249 k-points) to 12 s (bands at 320 k-points) on 16 vCPUs (AMD EPYC), summing to 29 s.", "BoltzTraP2, band interpolation and Boltzmann transport (10 atoms, 10 bands, 356 irreducible k-points): 18 s on 4 vCPUs (Intel Xeon).", "Together these used 11 vCPU-minutes."]}}